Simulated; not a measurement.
{"material": "amorphous Hf₀.₇Nb₀.₃O₁.₈₄N₀.₂ on GaN", "family": "amorphous insulators on GaN and silicon carbide", "design": {"channel": "GaN", "host": "Hf", "guest": "Nb", "share": 0.3, "nitrogen": 0.1}, "what": "one periodic stack of partly crystallised Hf₀.₇Nb₀.₃O₁.₈₄N₀.₂ and GaN(0001), with two interfaces", "formula": "Ga120Hf24Nb10H18N128O70", "method": "Quenched from the melt with the learned potential PET-MAD, and partly relaxed in r²SCAN with the channel's inner planes held. The barriers use this stack's line-up, HSE06 edges for the channel, and dielectric-dependent PBE0 edges for the vibrating glass. The channel is two mirrored halves, whose backs are capped with hydrogen and face each other across a gap.", "check_against_measurements": {"summary": "Barriers for holes were compared with 18 photoemission values from three groups, mostly of simple oxides on GaN. A change of insulator within one group's values was 0.63 eV off, against 1.03 eV for predicting no change, but among the metal oxides alone it was hardly better than predicting no change. Barriers for electrons failed the same check (1.6 eV off, no better than no change), and oxynitrides, the interface's own dipole and the other properties are unchecked.", "properties": {"barrier for holes": {"bar": "missed, with an error in a change of 0.63 eV, where 0.5 was allowed and predicting no change gives 1.03", "least_change_taken_as_resolved": "0.65 eV"}}, "failed": {"barrier for electrons": "an error in a change of 1.63 eV, against a bar of 0.50 and 1.60 for predicting no change"}}, "known_limit": "Against 12 measured cases on GaN and SiC, ten of this method's conduction edges were within about 0.8 eV, as often high as low. MgO's was about 3 eV too low, and that of an oxide of Al and Ti 1.5 eV too high. So a change in the barrier for electrons between insulators was no better than predicting none.", "caveats": ["By our own rule, a cell is partly crystallised if its cations' strongest Bragg peak is over half a perfect crystal's. Glassy ones have 0.15 to 0.4 of it, and some lie between.", "The hybrid's gaps of these glasses can miss those of real films by about 2 eV either way. Silica's is 9.9 eV against a measured 8.9 (Afanas'ev and Stesmans, 2000), and MgO's barriers on GaN are 2.3 eV for holes and 0.1 for electrons, against a measured 1.2 and 2.8 (Supardan and colleagues, 2019)."], "against_photoemission": "This very pair wasn't compared. In the check's HfO₂ on GaN, the barrier for holes is 0.31 eV above the median of 2 series of measurements (whose values span 1.3 eV). Nitrogen moves the valence edge, and this design may miss by another amount.", "quench_ps": 13.8, "partly_crystallised": true, "strongest_bragg_peak_of_the_cations": 0.619, "barriers_ev": {"electrons": 0.633, "holes": 0.958}, "r2scan_gap_at_one_k_point_ev": 2.316, "largest_force_left_ev_angstrom": 0.06, "structure_from_learned_potential": {"lattice_angstrom": [[9.567, 5.524, 0.0], [-9.567, 5.524, 0.0], [0.0, 0.0, 44.32]], "sites_fractional": [["Ga", 0.997, 0.5024, 0.6317], ["Ga", 0.1659, 0.8312, 0.6321], ["Ga", 0.9997, 0.9999, 0.6331], ["Ga", 0.169, 0.3368, 0.6315], ["Ga", 0.3297, 0.6663, 0.6333], ["Ga", 0.3348, 0.1679, 0.6318], ["Ga", 0.5005, 0.4993, 0.6334], ["Ga", 0.6651, 0.8346, 0.6329], ["Ga", 0.5013, 0.9998, 0.6347], ["Ga", 0.6664, 0.3341, 0.6335], ["Ga", 0.8292, 0.6665, 0.633], ["Ga", 0.835, 0.1673, 0.6315], ["N", 0.1644, 0.6669, 0.6173], ["N", 0.3336, 0.9992, 0.6188], ["N", 0.1667, 0.1659, 0.6184], ["N", 0.3362, 0.5021, 0.6187], ["N", 0.498, 0.8326, 0.6189], ["N", 0.5006, 0.3342, 0.6182], ["N", 0.6641, 0.6677, 0.6186], ["N", 0.8333, 0.9987, 0.6182], ["N", 0.6673, 0.1676, 0.619], ["N", 0.829, 0.5013, 0.618], ["N", 0.999, 0.833, 0.619], ["N", 0.9998, 0.3357, 0.6181], ["Ga", 0.1667, 0.6668, 0.574], ["Ga", 0.3338, 0.9997, 0.5747], ["Ga", 0.1666, 0.1661, 0.5744], ["Ga", 0.3344, 0.5008, 0.5746], ["Ga", 0.4996, 0.8332, 0.5749], ["Ga", 0.5006, 0.3339, 0.5744], ["Ga", 0.6663, 0.6668, 0.5746], ["Ga", 0.8332, 0.9994, 0.5743], ["Ga", 0.6664, 0.1669, 0.5748], ["Ga", 0.8325, 0.5002, 0.5744], ["Ga", 0.9999, 0.8332, 0.5747], ["Ga", 0.9999, 0.3338, 0.5742], ["N", 0.0, 0.5, 0.56], ["N", 0.1667, 0.8333, 0.56], ["N", 0.0, 0.0, 0.56], ["N", 0.1667, 0.3333, 0.56], ["N", 0.3333, 0.6667, 0.56], ["N", 0.3333, 0.1667, 0.56], ["N", 0.5, 0.5, 0.56], ["N", 0.6667, 0.8333, 0.56], ["N", 0.5, 0.0, 0.56], ["N", 0.6667, 0.3333, 0.56], ["N", 0.8333, 0.6667, 0.56], ["N", 0.8333, 0.1667, 0.56], ["Ga", 0.0, 0.5, 0.5159], ["Ga", 0.1667, 0.8333, 0.5159], ["Ga", 0.0, 0.0, 0.5159], ["Ga", 0.1667, 0.3333, 0.5159], ["Ga", 0.3333, 0.6667, 0.5159], ["Ga", 0.3333, 0.1667, 0.5159], ["Ga", 0.5, 0.5, 0.5159], ["Ga", 0.6667, 0.8333, 0.5159], ["Ga", 0.5, 0.0, 0.5159], ["Ga", 0.6667, 0.3333, 0.5159], ["Ga", 0.8333, 0.6667, 0.5159], ["Ga", 0.8333, 0.1667, 0.5159], ["N", 0.1667, 0.6667, 0.5014], ["N", 0.3333, 1.0, 0.5014], ["N", 0.1667, 0.1667, 0.5014], ["N", 0.3333, 0.5, 0.5014], ["N", 0.5, 0.8333, 0.5014], ["N", 0.5, 0.3333, 0.5014], ["N", 0.6667, 0.6667, 0.5014], ["N", 0.8333, 1.0, 0.5014], ["N", 0.6667, 0.1667, 0.5014], ["N", 0.8333, 0.5, 0.5014], ["N", 0.0, 0.8333, 0.5014], ["N", 1.0, 0.3333, 0.5014], ["Ga", 0.1667, 0.6667, 0.4573], ["Ga", 0.3333, 1.0, 0.4573], ["Ga", 0.1667, 0.1667, 0.4573], ["Ga", 0.3333, 0.5, 0.4573], ["Ga", 0.5, 0.8333, 0.4573], ["Ga", 0.5, 0.3333, 0.4573], ["Ga", 0.6667, 0.6667, 0.4573], ["Ga", 0.8333, 1.0, 0.4573], ["Ga", 0.6667, 0.1667, 0.4573], ["Ga", 0.8333, 0.5, 0.4573], ["Ga", 0.0, 0.8333, 0.4573], ["Ga", 1.0, 0.3333, 0.4573], ["N", 0.0, 0.5, 0.4428], ["N", 0.1667, 0.8333, 0.4428], ["N", 0.0, 0.0, 0.4428], ["N", 0.1667, 0.3333, 0.4428], ["N", 0.3333, 0.6667, 0.4428], ["N", 0.3333, 0.1667, 0.4428], ["N", 0.5, 0.5, 0.4428], ["N", 0.6667, 0.8333, 0.4428], ["N", 0.5, 0.0, 0.4428], ["N", 0.6667, 0.3333, 0.4428], ["N", 0.8333, 0.6667, 0.4428], ["N", 0.8333, 0.1667, 0.4428], ["Ga", 0.0, 0.5, 0.3987], ["Ga", 0.1667, 0.8333, 0.3987], ["Ga", 0.0, 0.0, 0.3987], ["Ga", 0.1667, 0.3333, 0.3987], ["Ga", 0.3333, 0.6667, 0.3987], ["Ga", 0.3333, 0.1667, 0.3987], ["Ga", 0.5, 0.5, 0.3987], ["Ga", 0.6667, 0.8333, 0.3987], ["Ga", 0.5, 0.0, 0.3987], ["Ga", 0.6667, 0.3333, 0.3987], ["Ga", 0.8333, 0.6667, 0.3987], ["Ga", 0.8333, 0.1667, 0.3987], ["N", 0.1667, 0.6667, 0.3842], ["N", 0.3333, 1.0, 0.3842], ["N", 0.1667, 0.1667, 0.3842], ["N", 0.3333, 0.5, 0.3842], ["N", 0.5, 0.8333, 0.3842], ["N", 0.5, 0.3333, 0.3842], ["N", 0.6667, 0.6667, 0.3842], ["N", 0.8333, 1.0, 0.3842], ["N", 0.6667, 0.1667, 0.3842], ["N", 0.8333, 0.5, 0.3842], ["N", 0.0, 0.8333, 0.3842], ["N", 1.0, 0.3333, 0.3842], ["H", 0.3333, 1.0, 0.3612], ["H", 0.1667, 0.1667, 0.3612], ["H", 0.3333, 0.5, 0.3612], ["H", 0.5, 0.8333, 0.3612], ["H", 0.6667, 0.6667, 0.3612], ["H", 0.6667, 0.1667, 0.3612], ["H", 0.8333, 0.5, 0.3612], ["H", 0.0, 0.8333, 0.3612], ["H", 1.0, 0.3333, 0.3612], ["Ga", 0.9943, 0.4978, 0.0009], ["Ga", 0.165, 0.8354, 0.0015], ["Ga", 0.9971, 0.9995, 0.9985], ["Ga", 0.1674, 0.3403, 0.9991], ["Ga", 0.3323, 0.6687, 0.0019], ["Ga", 0.3318, 0.168, 0.0006], ["Ga", 0.4947, 0.5018, 0.9996], ["Ga", 0.6643, 0.834, 0.0], ["Ga", 0.5014, 0.9992, 0.0006], ["Ga", 0.6608, 0.335, 0.0005], ["Ga", 0.8336, 0.6687, 0.0], ["Ga", 0.8335, 0.1652, 0.0008], ["N", 0.1612, 0.6664, 0.0142], ["N", 0.3337, 0.0018, 0.0149], ["N", 0.1637, 0.1687, 0.0125], ["N", 0.3313, 0.501, 0.0157], ["N", 0.5002, 0.8348, 0.0156], ["N", 0.4955, 0.3351, 0.0148], ["N", 0.6649, 0.6659, 0.0133], ["N", 0.8333, 0.9996, 0.015], ["N", 0.6675, 0.1701, 0.0136], ["N", 0.8289, 0.5005, 0.0148], ["N", 0.9982, 0.8355, 0.0147], ["N", 0.9987, 0.3336, 0.0149], ["Ga", 0.1658, 0.6664, 0.0586], ["Ga", 0.3338, 0.0005, 0.0587], ["Ga", 0.1658, 0.1669, 0.0577], ["Ga", 0.3332, 0.4996, 0.0589], ["Ga", 0.5006, 0.8337, 0.059], ["Ga", 0.4994, 0.3339, 0.0587], ["Ga", 0.6664, 0.6665, 0.058], ["Ga", 0.8337, 0.9998, 0.0586], ["Ga", 0.6671, 0.1673, 0.0583], ["Ga", 0.8328, 0.5002, 0.0587], ["Ga", 0.9996, 0.8339, 0.0586], ["Ga", 0.0003, 0.3334, 0.0586], ["N", 0.0, 0.5, 0.073], ["N", 0.1667, 0.8333, 0.073], ["N", 0.0, 0.0, 0.073], ["N", 0.1667, 0.3333, 0.073], ["N", 0.3333, 0.6667, 0.073], ["N", 0.3333, 0.1667, 0.073], ["N", 0.5, 0.5, 0.073], ["N", 0.6667, 0.8333, 0.073], ["N", 0.5, 0.0, 0.073], ["N", 0.6667, 0.3333, 0.073], ["N", 0.8333, 0.6667, 0.073], ["N", 0.8333, 0.1667, 0.073], ["Ga", 0.0, 0.5, 0.1172], ["Ga", 0.1667, 0.8333, 0.1172], ["Ga", 0.0, 0.0, 0.1172], ["Ga", 0.1667, 0.3333, 0.1172], ["Ga", 0.3333, 0.6667, 0.1172], ["Ga", 0.3333, 0.1667, 0.1172], ["Ga", 0.5, 0.5, 0.1172], ["Ga", 0.6667, 0.8333, 0.1172], ["Ga", 0.5, 0.0, 0.1172], ["Ga", 0.6667, 0.3333, 0.1172], ["Ga", 0.8333, 0.6667, 0.1172], ["Ga", 0.8333, 0.1667, 0.1172], ["N", 0.1667, 0.6667, 0.1316], ["N", 0.3333, 1.0, 0.1316], ["N", 0.1667, 0.1667, 0.1316], ["N", 0.3333, 0.5, 0.1316], ["N", 0.5, 0.8333, 0.1316], ["N", 0.5, 0.3333, 0.1316], ["N", 0.6667, 0.6667, 0.1316], ["N", 0.8333, 1.0, 0.1316], ["N", 0.6667, 0.1667, 0.1316], ["N", 0.8333, 0.5, 0.1316], ["N", 0.0, 0.8333, 0.1316], ["N", 1.0, 0.3333, 0.1316], ["Ga", 0.1667, 0.6667, 0.1758], ["Ga", 0.3333, 1.0, 0.1758], ["Ga", 0.1667, 0.1667, 0.1758], ["Ga", 0.3333, 0.5, 0.1758], ["Ga", 0.5, 0.8333, 0.1758], ["Ga", 0.5, 0.3333, 0.1758], ["Ga", 0.6667, 0.6667, 0.1758], ["Ga", 0.8333, 1.0, 0.1758], ["Ga", 0.6667, 0.1667, 0.1758], ["Ga", 0.8333, 0.5, 0.1758], ["Ga", 0.0, 0.8333, 0.1758], ["Ga", 1.0, 0.3333, 0.1758], ["N", 0.0, 0.5, 0.1902], ["N", 0.1667, 0.8333, 0.1902], ["N", 0.0, 0.0, 0.1902], ["N", 0.1667, 0.3333, 0.1902], ["N", 0.3333, 0.6667, 0.1902], ["N", 0.3333, 0.1667, 0.1902], ["N", 0.5, 0.5, 0.1902], ["N", 0.6667, 0.8333, 0.1902], ["N", 0.5, 0.0, 0.1902], ["N", 0.6667, 0.3333, 0.1902], ["N", 0.8333, 0.6667, 0.1902], ["N", 0.8333, 0.1667, 0.1902], ["Ga", 0.0, 0.5, 0.2344], ["Ga", 0.1667, 0.8333, 0.2344], ["Ga", 0.0, 0.0, 0.2344], ["Ga", 0.1667, 0.3333, 0.2344], ["Ga", 0.3333, 0.6667, 0.2344], ["Ga", 0.3333, 0.1667, 0.2344], ["Ga", 0.5, 0.5, 0.2344], ["Ga", 0.6667, 0.8333, 0.2344], ["Ga", 0.5, 0.0, 0.2344], ["Ga", 0.6667, 0.3333, 0.2344], ["Ga", 0.8333, 0.6667, 0.2344], ["Ga", 0.8333, 0.1667, 0.2344], ["N", 0.1667, 0.6667, 0.2488], ["N", 0.3333, 1.0, 0.2488], ["N", 0.1667, 0.1667, 0.2488], ["N", 0.3333, 0.5, 0.2488], ["N", 0.5, 0.8333, 0.2488], ["N", 0.5, 0.3333, 0.2488], ["N", 0.6667, 0.6667, 0.2488], ["N", 0.8333, 1.0, 0.2488], ["N", 0.6667, 0.1667, 0.2488], ["N", 0.8333, 0.5, 0.2488], ["N", 0.0, 0.8333, 0.2488], ["N", 1.0, 0.3333, 0.2488], ["H", 0.3333, 1.0, 0.2719], ["H", 0.1667, 0.1667, 0.2719], ["H", 0.3333, 0.5, 0.2719], ["H", 0.5, 0.8333, 0.2719], ["H", 0.6667, 0.6667, 0.2719], ["H", 0.6667, 0.1667, 0.2719], ["H", 0.8333, 0.5, 0.2719], ["H", 0.0, 0.8333, 0.2719], ["H", 1.0, 0.3333, 0.2719], ["O", 0.914, 0.1751, 0.7928], ["O", 0.8091, 0.3175, 0.9102], ["Hf", 0.6543, 0.166, 0.8829], ["O", 0.8379, 0.4131, 0.7594], ["Hf", 0.7537, 0.5325, 0.7692], ["O", 0.9152, 0.8991, 0.8132], ["O", 0.8217, 0.7899, 0.7271], ["O", 0.6554, 0.4946, 0.9079], ["Nb", 0.1971, 0.1388, 0.7535], ["O", 0.9941, 0.1808, 0.9056], ["O", 0.492, 0.567, 0.7328], ["O", 0.3487, 0.1694, 0.9579], ["Hf", 0.3426, 0.5578, 0.9297], ["Hf", 0.8106, 0.4835, 0.9329], ["O", 0.0138, 0.0152, 0.7634], ["Nb", 0.532, 0.3418, 0.8344], ["O", 0.6812, 0.8524, 0.9595], ["Hf", 0.3524, 0.006, 0.9377], ["O", 0.2842, 0.6453, 0.6728], ["Hf", 0.4745, 0.3466, 0.9306], ["O", 0.4622, 0.4879, 0.9578], ["O", 0.7436, 0.1298, 0.8489], ["O", 0.9774, 0.5209, 0.6721], ["O", 0.0053, 0.4117, 0.7175], ["O", 0.1401, 0.4879, 0.9072], ["Nb", 0.1091, 0.2868, 0.8097], ["O", 0.8674, 0.6709, 0.9581], ["O", 0.8453, 0.1447, 0.6734], ["O", 0.9832, 0.9749, 0.956], ["O", 0.0288, 0.1442, 0.8419], ["O", 0.1268, 0.6303, 0.848], ["Hf", 0.5219, 0.831, 0.8796], ["N", 0.2554, 0.2959, 0.7858], ["O", 0.4111, 0.708, 0.8406], ["O", 0.5319, 0.6677, 0.9028], ["N", 0.3391, 0.3062, 0.7281], ["Hf", 0.8143, 0.9827, 0.9322], ["O", 0.8723, 0.6961, 0.8566], ["O", 0.664, 0.3392, 0.8574], ["Hf", 0.0059, 0.8299, 0.9308], ["O", 0.8458, 0.8331, 0.9077], ["O", 0.5996, 0.3949, 0.7947], ["O", 0.9305, 0.6609, 0.7937], ["O", 0.3051, 0.8231, 0.7262], ["O", 0.7443, 0.2164, 0.7213], ["O", 0.1616, 0.8338, 0.6753], ["Hf", 0.8263, 0.4277, 0.7065], ["O", 0.337, 0.6691, 0.9617], ["Nb", 0.487, 0.3188, 0.7036], ["Nb", 0.3229, 0.0624, 0.8703], ["O", 0.1585, 0.3213, 0.6722], ["O", 0.3462, 0.7316, 0.9048], ["Nb", 0.9839, 0.7873, 0.8248], ["O", 0.6597, 0.8363, 0.6756], ["O", 0.1999, 0.4101, 0.8431], ["N", 0.5082, 0.9991, 0.6769], ["O", 0.1044, 0.271, 0.7386], ["O", 0.1855, 0.9083, 0.8344], ["O", 0.1702, 0.8663, 0.9596], ["O", 0.6724, 0.0024, 0.9042], ["Hf", 0.0201, 0.1774, 0.696], ["O", 0.4958, 0.9995, 0.9594], ["O", 0.1668, 0.0015, 0.7201], ["Hf", 0.7998, 0.9011, 0.7615], ["O", 0.211, 0.8824, 0.9017], ["N", 0.5914, 0.8471, 0.7344], ["Hf", 0.6433, 0.6775, 0.7011], ["Hf", 0.6728, 0.019, 0.7014], ["Nb", 0.4214, 0.7822, 0.7547], ["Hf", 0.9932, 0.3264, 0.9338], ["Hf", 0.8162, 0.0169, 0.8314], ["O", 0.1083, 0.4473, 0.7911], ["O", 0.9498, 0.459, 0.9598], ["Hf", 0.1529, 0.6688, 0.8913], ["O", 0.6414, 0.3624, 0.9591], ["N", 0.4013, 0.6249, 0.7849], ["Hf", 0.3458, 0.9929, 0.6992], ["O", 0.3651, 0.1752, 0.6736], ["O", 0.0035, 0.0029, 0.676], ["O", 0.8518, 0.0704, 0.7315], ["O", 0.6993, 0.6867, 0.7806], ["O", 0.9745, 0.6444, 0.9094], ["N", 0.6855, 0.8267, 0.8539], ["N", 0.4552, 0.1642, 0.9027], ["Nb", 0.3203, 0.4591, 0.7514], ["O", 0.8589, 0.1549, 0.9592], ["O", 0.2839, 0.0525, 0.7757], ["Nb", 0.3472, 0.9747, 0.8031], ["Hf", 0.5775, 0.6986, 0.8147], ["O", 0.3248, 0.3686, 0.9079], ["Hf", 0.1499, 0.6218, 0.7031], ["Nb", 0.2387, 0.609, 0.8171], ["O", 0.8206, 0.6953, 0.6745], ["Hf", 0.1662, 0.2475, 0.8788], ["O", 0.1621, 0.0677, 0.887], ["O", 0.3457, 0.2533, 0.8545], ["O", 0.474, 0.9492, 0.7782], ["O", 0.683, 0.905, 0.7969], ["O", 0.477, 0.1658, 0.7233], ["O", 0.2428, 0.7534, 0.7955], ["Hf", 0.6968, 0.6721, 0.8811], ["O", 0.1653, 0.3745, 0.9579], ["O", 0.572, 0.5403, 0.8426], ["N", 0.4439, 0.1248, 0.8292], ["O", 0.5222, 0.498, 0.6756], ["Hf", 0.9926, 0.8235, 0.7011], ["O", 0.6701, 0.347, 0.6753], ["O", 0.4582, 0.972, 0.8703], ["Hf", 0.9077, 0.2754, 0.7519], ["O", 0.6743, 0.4783, 0.725], ["O", 0.9805, 0.6517, 0.7201], ["O", 0.2604, 0.5827, 0.7361]]}, "structure_after_r2scan": {"lattice_angstrom": [[9.567, 5.524, 0.0], [-9.567, 5.524, 0.0], [0.0, 0.0, 44.32]], "sites_fractional": [["Ga", 0.9974, 0.5012, 0.6318], ["Ga", 0.1667, 0.8306, 0.6321], ["Ga", 0.9995, 0.9981, 0.6325], ["Ga", 0.1685, 0.3349, 0.6318], ["Ga", 0.3295, 0.6646, 0.6335], ["Ga", 0.3352, 0.1668, 0.6323], ["Ga", 0.5002, 0.4973, 0.6331], ["Ga", 0.6649, 0.8327, 0.6329], ["Ga", 0.5016, 0.9984, 0.6349], ["Ga", 0.6666, 0.3325, 0.6337], ["Ga", 0.8294, 0.665, 0.6325], ["Ga", 0.8357, 0.1655, 0.6316], ["N", 0.1647, 0.6658, 0.6175], ["N", 0.3341, 0.9986, 0.619], ["N", 0.1672, 0.1647, 0.6184], ["N", 0.3358, 0.5004, 0.6188], ["N", 0.498, 0.8311, 0.6189], ["N", 0.5009, 0.3325, 0.6183], ["N", 0.6639, 0.6661, 0.6185], ["N", 0.833, 0.997, 0.618], ["N", 0.6681, 0.1663, 0.6191], ["N", 0.8294, 0.4997, 0.6181], ["N", 0.9994, 0.8315, 0.6188], ["N", 0.0, 0.3345, 0.6183], ["Ga", 0.1666, 0.6667, 0.5741], ["Ga", 0.3339, 0.9998, 0.5748], ["Ga", 0.1669, 0.1663, 0.5745], ["Ga", 0.3342, 0.5006, 0.5747], ["Ga", 0.4995, 0.8331, 0.575], ["Ga", 0.5005, 0.3336, 0.5745], ["Ga", 0.6661, 0.6667, 0.5746], ["Ga", 0.8331, 0.9992, 0.5742], ["Ga", 0.6664, 0.1666, 0.5749], ["Ga", 0.8325, 0.4999, 0.5744], ["Ga", 1.0, 0.833, 0.5746], ["Ga", 0.9999, 0.3337, 0.5743], ["N", 0.0, 0.5, 0.56], ["N", 0.1667, 0.8333, 0.56], ["N", 0.0, 0.0, 0.56], ["N", 0.1667, 0.3333, 0.56], ["N", 0.3333, 0.6667, 0.56], ["N", 0.3333, 0.1667, 0.56], ["N", 0.5, 0.5, 0.56], ["N", 0.6667, 0.8333, 0.56], ["N", 0.5, 0.0, 0.56], ["N", 0.6667, 0.3333, 0.56], ["N", 0.8333, 0.6667, 0.56], ["N", 0.8333, 0.1667, 0.56], ["Ga", 0.0, 0.5, 0.5159], ["Ga", 0.1667, 0.8333, 0.5159], ["Ga", 0.0, 0.0, 0.5159], ["Ga", 0.1667, 0.3333, 0.5159], ["Ga", 0.3333, 0.6667, 0.5159], ["Ga", 0.3333, 0.1667, 0.5159], ["Ga", 0.5, 0.5, 0.5159], ["Ga", 0.6667, 0.8333, 0.5159], ["Ga", 0.5, 0.0, 0.5159], ["Ga", 0.6667, 0.3333, 0.5159], ["Ga", 0.8333, 0.6667, 0.5159], ["Ga", 0.8333, 0.1667, 0.5159], ["N", 0.1667, 0.6667, 0.5014], ["N", 0.3333, 1.0, 0.5014], ["N", 0.1667, 0.1667, 0.5014], ["N", 0.3333, 0.5, 0.5014], ["N", 0.5, 0.8333, 0.5014], ["N", 0.5, 0.3333, 0.5014], ["N", 0.6667, 0.6667, 0.5014], ["N", 0.8333, 1.0, 0.5014], ["N", 0.6667, 0.1667, 0.5014], ["N", 0.8333, 0.5, 0.5014], ["N", 0.0, 0.8333, 0.5014], ["N", 1.0, 0.3333, 0.5014], ["Ga", 0.1667, 0.6667, 0.4573], ["Ga", 0.3333, 1.0, 0.4573], ["Ga", 0.1667, 0.1667, 0.4573], ["Ga", 0.3333, 0.5, 0.4573], ["Ga", 0.5, 0.8333, 0.4573], ["Ga", 0.5, 0.3333, 0.4573], ["Ga", 0.6667, 0.6667, 0.4573], ["Ga", 0.8333, 1.0, 0.4573], ["Ga", 0.6667, 0.1667, 0.4573], ["Ga", 0.8333, 0.5, 0.4573], ["Ga", 0.0, 0.8333, 0.4573], ["Ga", 1.0, 0.3333, 0.4573], ["N", 0.0, 0.5, 0.4428], ["N", 0.1667, 0.8333, 0.4428], ["N", 0.0, 0.0, 0.4428], ["N", 0.1667, 0.3333, 0.4428], ["N", 0.3333, 0.6667, 0.4428], ["N", 0.3333, 0.1667, 0.4428], ["N", 0.5, 0.5, 0.4428], ["N", 0.6667, 0.8333, 0.4428], ["N", 0.5, 0.0, 0.4428], ["N", 0.6667, 0.3333, 0.4428], ["N", 0.8333, 0.6667, 0.4428], ["N", 0.8333, 0.1667, 0.4428], ["Ga", 0.0, 0.5, 0.3987], ["Ga", 0.1667, 0.8333, 0.3987], ["Ga", 0.0, 0.0, 0.3987], ["Ga", 0.1667, 0.3333, 0.3987], ["Ga", 0.3333, 0.6667, 0.3987], ["Ga", 0.3333, 0.1667, 0.3987], ["Ga", 0.5, 0.5, 0.3987], ["Ga", 0.6667, 0.8333, 0.3987], ["Ga", 0.5, 0.0, 0.3987], ["Ga", 0.6667, 0.3333, 0.3987], ["Ga", 0.8333, 0.6667, 0.3987], ["Ga", 0.8333, 0.1667, 0.3987], ["N", 0.1667, 0.6667, 0.3842], ["N", 0.3333, 1.0, 0.3842], ["N", 0.1667, 0.1667, 0.3842], ["N", 0.3333, 0.5, 0.3842], ["N", 0.5, 0.8333, 0.3842], ["N", 0.5, 0.3333, 0.3842], ["N", 0.6667, 0.6667, 0.3842], ["N", 0.8333, 1.0, 0.3842], ["N", 0.6667, 0.1667, 0.3842], ["N", 0.8333, 0.5, 0.3842], ["N", 0.0, 0.8333, 0.3842], ["N", 1.0, 0.3333, 0.3842], ["H", 0.3333, 1.0, 0.3612], ["H", 0.1667, 0.1667, 0.3612], ["H", 0.3333, 0.5, 0.3612], ["H", 0.5, 0.8333, 0.3612], ["H", 0.6667, 0.6667, 0.3612], ["H", 0.6667, 0.1667, 0.3612], ["H", 0.8333, 0.5, 0.3612], ["H", 0.0, 0.8333, 0.3612], ["H", 1.0, 0.3333, 0.3612], ["Ga", 0.997, 0.4975, 0.0011], ["Ga", 0.1682, 0.8365, 0.0017], ["Ga", 0.9997, 0.9995, 0.9987], ["Ga", 0.1705, 0.3407, 0.9993], ["Ga", 0.3349, 0.6687, 0.0016], ["Ga", 0.335, 0.1685, 0.0005], ["Ga", 0.4978, 0.5023, 0.9996], ["Ga", 0.667, 0.8344, 0.9999], ["Ga", 0.5043, 0.9996, 0.0009], ["Ga", 0.6641, 0.3356, 0.0005], ["Ga", 0.8363, 0.6687, 0.0001], ["Ga", 0.8371, 0.1659, 0.0005], ["N", 0.1642, 0.6668, 0.0142], ["N", 0.3368, 0.0028, 0.015], ["N", 0.1667, 0.1687, 0.0126], ["N", 0.3346, 0.5017, 0.0157], ["N", 0.5028, 0.8348, 0.0156], ["N", 0.4984, 0.3356, 0.0148], ["N", 0.6678, 0.6664, 0.0134], ["N", 0.8357, 0.9999, 0.015], ["N", 0.6708, 0.1706, 0.0136], ["N", 0.8318, 0.5008, 0.0149], ["N", 0.0008, 0.8356, 0.0148], ["N", 0.0016, 0.3336, 0.015], ["Ga", 0.1662, 0.6665, 0.0585], ["Ga", 0.3341, 0.0007, 0.0588], ["Ga", 0.1662, 0.167, 0.0577], ["Ga", 0.3335, 0.4997, 0.0589], ["Ga", 0.5008, 0.8336, 0.0589], ["Ga", 0.4997, 0.334, 0.0586], ["Ga", 0.6667, 0.6665, 0.058], ["Ga", 0.8338, 0.9998, 0.0585], ["Ga", 0.6676, 0.1675, 0.0582], ["Ga", 0.8331, 0.5003, 0.0587], ["Ga", 0.9997, 0.8338, 0.0586], ["Ga", 0.0005, 0.3332, 0.0586], ["N", 0.0, 0.5, 0.073], ["N", 0.1667, 0.8333, 0.073], ["N", 0.0, 0.0, 0.073], ["N", 0.1667, 0.3333, 0.073], ["N", 0.3333, 0.6667, 0.073], ["N", 0.3333, 0.1667, 0.073], ["N", 0.5, 0.5, 0.073], ["N", 0.6667, 0.8333, 0.073], ["N", 0.5, 0.0, 0.073], ["N", 0.6667, 0.3333, 0.073], ["N", 0.8333, 0.6667, 0.073], ["N", 0.8333, 0.1667, 0.073], ["Ga", 0.0, 0.5, 0.1172], ["Ga", 0.1667, 0.8333, 0.1172], ["Ga", 0.0, 0.0, 0.1172], ["Ga", 0.1667, 0.3333, 0.1172], ["Ga", 0.3333, 0.6667, 0.1172], ["Ga", 0.3333, 0.1667, 0.1172], ["Ga", 0.5, 0.5, 0.1172], ["Ga", 0.6667, 0.8333, 0.1172], ["Ga", 0.5, 0.0, 0.1172], ["Ga", 0.6667, 0.3333, 0.1172], ["Ga", 0.8333, 0.6667, 0.1172], ["Ga", 0.8333, 0.1667, 0.1172], ["N", 0.1667, 0.6667, 0.1316], ["N", 0.3333, 1.0, 0.1316], ["N", 0.1667, 0.1667, 0.1316], ["N", 0.3333, 0.5, 0.1316], ["N", 0.5, 0.8333, 0.1316], ["N", 0.5, 0.3333, 0.1316], ["N", 0.6667, 0.6667, 0.1316], ["N", 0.8333, 1.0, 0.1316], ["N", 0.6667, 0.1667, 0.1316], ["N", 0.8333, 0.5, 0.1316], ["N", 0.0, 0.8333, 0.1316], ["N", 1.0, 0.3333, 0.1316], ["Ga", 0.1667, 0.6667, 0.1758], ["Ga", 0.3333, 1.0, 0.1758], ["Ga", 0.1667, 0.1667, 0.1758], ["Ga", 0.3333, 0.5, 0.1758], ["Ga", 0.5, 0.8333, 0.1758], ["Ga", 0.5, 0.3333, 0.1758], ["Ga", 0.6667, 0.6667, 0.1758], ["Ga", 0.8333, 1.0, 0.1758], ["Ga", 0.6667, 0.1667, 0.1758], ["Ga", 0.8333, 0.5, 0.1758], ["Ga", 0.0, 0.8333, 0.1758], ["Ga", 1.0, 0.3333, 0.1758], ["N", 0.0, 0.5, 0.1902], ["N", 0.1667, 0.8333, 0.1902], ["N", 0.0, 0.0, 0.1902], ["N", 0.1667, 0.3333, 0.1902], ["N", 0.3333, 0.6667, 0.1902], ["N", 0.3333, 0.1667, 0.1902], ["N", 0.5, 0.5, 0.1902], ["N", 0.6667, 0.8333, 0.1902], ["N", 0.5, 0.0, 0.1902], ["N", 0.6667, 0.3333, 0.1902], ["N", 0.8333, 0.6667, 0.1902], ["N", 0.8333, 0.1667, 0.1902], ["Ga", 0.0, 0.5, 0.2344], ["Ga", 0.1667, 0.8333, 0.2344], ["Ga", 0.0, 0.0, 0.2344], ["Ga", 0.1667, 0.3333, 0.2344], ["Ga", 0.3333, 0.6667, 0.2344], ["Ga", 0.3333, 0.1667, 0.2344], ["Ga", 0.5, 0.5, 0.2344], ["Ga", 0.6667, 0.8333, 0.2344], ["Ga", 0.5, 0.0, 0.2344], ["Ga", 0.6667, 0.3333, 0.2344], ["Ga", 0.8333, 0.6667, 0.2344], ["Ga", 0.8333, 0.1667, 0.2344], ["N", 0.1667, 0.6667, 0.2488], ["N", 0.3333, 1.0, 0.2488], ["N", 0.1667, 0.1667, 0.2488], ["N", 0.3333, 0.5, 0.2488], ["N", 0.5, 0.8333, 0.2488], ["N", 0.5, 0.3333, 0.2488], ["N", 0.6667, 0.6667, 0.2488], ["N", 0.8333, 1.0, 0.2488], ["N", 0.6667, 0.1667, 0.2488], ["N", 0.8333, 0.5, 0.2488], ["N", 0.0, 0.8333, 0.2488], ["N", 1.0, 0.3333, 0.2488], ["H", 0.3333, 1.0, 0.2719], ["H", 0.1667, 0.1667, 0.2719], ["H", 0.3333, 0.5, 0.2719], ["H", 0.5, 0.8333, 0.2719], ["H", 0.6667, 0.6667, 0.2719], ["H", 0.6667, 0.1667, 0.2719], ["H", 0.8333, 0.5, 0.2719], ["H", 0.0, 0.8333, 0.2719], ["H", 1.0, 0.3333, 0.2719], ["O", 0.923, 0.1848, 0.7936], ["O", 0.8204, 0.3193, 0.9103], ["Hf", 0.6675, 0.1677, 0.8829], ["O", 0.843, 0.4126, 0.7588], ["Hf", 0.7663, 0.5379, 0.7689], ["O", 0.9391, 0.8965, 0.8204], ["O", 0.8241, 0.7846, 0.7266], ["O", 0.6634, 0.4934, 0.908], ["Nb", 0.1927, 0.1299, 0.7549], ["O", 0.0065, 0.1827, 0.9059], ["O", 0.4956, 0.5597, 0.7325], ["O", 0.3565, 0.171, 0.958], ["Hf", 0.3538, 0.5619, 0.9293], ["Hf", 0.8185, 0.4822, 0.9329], ["O", 0.0088, 0.0116, 0.7665], ["Nb", 0.5466, 0.3447, 0.8342], ["O", 0.688, 0.852, 0.9594], ["Hf", 0.3599, 0.007, 0.9378], ["O", 0.2868, 0.6439, 0.6731], ["Hf", 0.4828, 0.3477, 0.9306], ["O", 0.471, 0.49, 0.9578], ["O", 0.7601, 0.1285, 0.85], ["O", 0.9799, 0.5176, 0.6724], ["O", 0.0092, 0.4099, 0.718], ["O", 0.1498, 0.4907, 0.9073], ["Nb", 0.1169, 0.2904, 0.8096], ["O", 0.872, 0.6697, 0.9585], ["O", 0.8477, 0.14, 0.6733], ["O", 0.9892, 0.9739, 0.9566], ["O", 0.0434, 0.1519, 0.842], ["O", 0.1354, 0.6334, 0.8479], ["Hf", 0.5328, 0.834, 0.8791], ["N", 0.2633, 0.2946, 0.7859], ["O", 0.4229, 0.7111, 0.8402], ["O", 0.5425, 0.6702, 0.9026], ["N", 0.3358, 0.2971, 0.7286], ["Hf", 0.8219, 0.9824, 0.9323], ["O", 0.8842, 0.684, 0.8594], ["O", 0.6771, 0.3389, 0.8573], ["Hf", 0.0122, 0.828, 0.9315], ["O", 0.8558, 0.8349, 0.9078], ["O", 0.6156, 0.4009, 0.7946], ["O", 0.9367, 0.6586, 0.7949], ["O", 0.3048, 0.8213, 0.7266], ["O", 0.7454, 0.2133, 0.7213], ["O", 0.1648, 0.835, 0.6752], ["Hf", 0.8285, 0.4243, 0.7064], ["O", 0.3432, 0.6701, 0.9615], ["Nb", 0.4885, 0.3189, 0.7042], ["Nb", 0.3367, 0.0686, 0.87], ["O", 0.1576, 0.3158, 0.6723], ["O", 0.357, 0.7348, 0.9042], ["Nb", 0.9994, 0.7764, 0.8279], ["O", 0.6601, 0.8321, 0.6754], ["O", 0.2117, 0.4178, 0.8423], ["N", 0.508, 0.9977, 0.6772], ["O", 0.1055, 0.2654, 0.739], ["O", 0.2049, 0.9069, 0.8363], ["O", 0.1771, 0.8691, 0.9601], ["O", 0.6804, 0.0028, 0.9047], ["Hf", 0.0227, 0.1698, 0.6962], ["O", 0.501, 0.9987, 0.9597], ["O", 0.1598, 0.0013, 0.7201], ["Hf", 0.7954, 0.8968, 0.7595], ["O", 0.2217, 0.8845, 0.9018], ["N", 0.5945, 0.8446, 0.7343], ["Hf", 0.6445, 0.6718, 0.7006], ["Hf", 0.6742, 0.0175, 0.701], ["Nb", 0.4233, 0.7779, 0.7551], ["Hf", 0.003, 0.3277, 0.9337], ["Hf", 0.8324, 0.0163, 0.832], ["O", 0.1238, 0.4526, 0.7901], ["O", 0.955, 0.4565, 0.9603], ["Hf", 0.1632, 0.6714, 0.8914], ["O", 0.6488, 0.3634, 0.9593], ["N", 0.4109, 0.6274, 0.7847], ["Hf", 0.3474, 0.9922, 0.6998], ["O", 0.3652, 0.1731, 0.6741], ["O", 0.0019, 0.9963, 0.6751], ["O", 0.8551, 0.0687, 0.7307], ["O", 0.7099, 0.6903, 0.7806], ["O", 0.9886, 0.6445, 0.9115], ["N", 0.697, 0.827, 0.8542], ["N", 0.4674, 0.1636, 0.9032], ["Nb", 0.3213, 0.4504, 0.7509], ["O", 0.8674, 0.1554, 0.9592], ["O", 0.2777, 0.0382, 0.7756], ["Nb", 0.3556, 0.9747, 0.8033], ["Hf", 0.5892, 0.7002, 0.8149], ["O", 0.3336, 0.3725, 0.9085], ["Hf", 0.1536, 0.6191, 0.7039], ["Nb", 0.2501, 0.6103, 0.8172], ["O", 0.8212, 0.6901, 0.674], ["Hf", 0.1785, 0.2507, 0.879], ["O", 0.1744, 0.072, 0.8863], ["O", 0.3644, 0.2639, 0.8561], ["O", 0.4821, 0.9474, 0.7786], ["O", 0.7016, 0.9083, 0.7975], ["O", 0.4777, 0.1647, 0.7237], ["O", 0.2496, 0.7525, 0.7952], ["Hf", 0.7068, 0.6722, 0.8811], ["O", 0.1723, 0.3752, 0.9584], ["O", 0.5864, 0.5449, 0.8425], ["N", 0.4517, 0.1317, 0.8279], ["O", 0.5215, 0.4937, 0.6752], ["Hf", 0.9932, 0.8185, 0.7003], ["O", 0.6711, 0.3432, 0.6753], ["O", 0.4724, 0.9776, 0.8687], ["Hf", 0.9108, 0.2737, 0.7518], ["O", 0.6782, 0.4767, 0.7245], ["O", 0.9833, 0.6491, 0.7201], ["O", 0.268, 0.5806, 0.7356]]}, "definitions": "The barrier for holes is the channel's valence edge less the insulator's, and that for electrons is the insulator's conduction edge less the channel's. By our own rule, the glass's valence edge passes over one filled level for every 20 anions, which in oxides usually puts it 0.2 to 0.7 eV under the highest, and with nitrogen can put it further. Its conduction edge passes over up to as many empty levels that are spread over fewer than ten atoms.", "run_times": ["r²SCAN and HSE06 on the channel's crystal (4 atoms): 11 s on 16 vCPUs (Intel Xeon).", "melt, quench and vibrations of the glass with PET-MAD, 6 runs (101 atoms): 1,010 to 2,439 s each on 4 vCPUs (AMD EPYC, Intel Xeon).", "r²SCAN relaxation of the glass in the DFT code, 6 runs (101 atoms): 142 to 716 s each on 16 vCPUs (AMD EPYC, Intel Xeon).", "levels of the glass in the DFT code, once with HSE06 and twice with dielectric-dependent PBE0, 6 runs (101 atoms): 367 to 940 s each on 16 vCPUs (AMD EPYC, Intel Xeon).", "melt and quench of the insulator on the channel with PET-MAD, 10 runs (280 atoms): 668 to 1,831 s each on 16 vCPUs (AMD EPYC, Intel Xeon).", "r²SCAN relaxation of the stack in the DFT code, 10 runs (370 atoms): 425 to 1,279 s each on 16 vCPUs (Intel Xeon)."]}